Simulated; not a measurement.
{"formula": "BaYSi4N7", "space_group": "P6_3mc", "property": "refractive index and optical absorption", "method": {"name": "r²SCAN by independent particles, moved to HSE06's gap, without excitons, local fields, phonons or spin–orbit coupling", "program": "dft", "known_error": "In our tests on 54 crystals with direct gaps over 1.2 eV, it missed the refractive index measured below the gap by 3% on average, while Abbe numbers were about a quarter too high, and absorption near the edge was often only half the measured."}, "notes": ["The remaining notes are on the crystal's structure and ground state.", "The gap in r²SCAN is typically 20 to 30% too narrow, by our tests."], "values": {"refractive_index_at_long_wavelengths": 2.14, "electronic_permittivity": 4.6, "refractive_index_at_589_nm": 2.19, "refractive_index_at_589_nm_by_polarisation": {"across c": 2.19, "along c": 2.2}, "birefringence_at_long_wavelengths": 0.007, "birefringence_at_589_nm": 0.01, "abbe_number": 35, "onset_of_direct_absorption_at_1_per_μm_eV": 4.69, "onset_above_band_gap_eV": 0.48, "onset_of_direct_absorption_at_10_per_μm_eV": 5.25, "direct_absorption_at_589_nm_per_μm": 0, "efficiency_of_an_ideal_solar_cell_0.5_μm_thick_by_direct_absorption_percent": 0.0}, "structure": {"cell": {"a": 6.058, "c": 9.87}, "sites": [["Ba", "2b", "1/3", "2/3", 0], ["Y", "2b", "1/3", "2/3", 0.3733], ["Si", "2a", 0, 0, 0.4516], ["Si", "6c", 0.1742, 0.8258, 0.6832], ["N", "2a", 0, 0, 0.2605], ["N", "6c", 0.1524, 0.8476, 0.5113], ["N", "6c", 0.4874, 0.5126, 0.7355]], "relaxed_in": "r²SCAN", "starting_structure": "a calculated one from the Materials Project"}, "measured": ["The measured optical gap is 4.9 eV, for creating an exciton, at an unstated temperature, by diffuse reflectance, taken here to be of the form with space group P6_3mc (assessed by ten Kate et al., Journal of Materials Chemistry C, 2017).", "A measured optical gap includes the effect of vibrations, which usually narrow it, by as much as 1 eV in the widest gaps. The exciton's binding lowers it too, and only some calculations include that. It can lie above a calculated one where the gap is indirect or forbidden, or where it is read from a Tauc plot, which depends on the kind of transition that is assumed."], "ground_state": {"method": "r²SCAN", "program": "dft", "energy_above_hull_meV_per_atom": 0, "magnetic_order": "none"}, "notes_on_the_results": {"notes": ["Every transition is moved up by 0.77 eV, which makes the least direct gap 4.37 eV, as in HSE06. The band gap in HSE06 is 4.20 eV, and without phonons nothing is absorbed between the two.", "The transition across r²SCAN's least direct gap, at Γ, is forbidden or nearly so: its Kane energy 2|p|²/m is under 0.01 eV. The first transition at that point whose mean Kane energy is 1 eV or more lies 0.51 eV higher.", "Direct absorption that is under 1 per μm, but can still matter in a thick piece, begins at the least direct gap of 4.37 eV.", "Some polarisation reaches 1 per μm at 4.66 eV, and at 4.87 eV all of them do, a spread of 0.20 eV. By axis, it is first reached at 4.87 eV across c and 4.66 eV along c.", "The onsets share the error of HSE06's gap. In our tests on crystals other than halides to which it gave 4 to 6 eV, HSE06 missed 14 measured band gaps by 0.4 eV on average, nearly always too narrow, and 28 edges of absorption by as much, either way."]}, "run_times": {"this_property": ["HSE06 single point with band energies (26 atoms, 18 k-points, bands at 2 k-points): 22 s on 16 vCPUs (AMD EPYC).", "r²SCAN single point with independent-particle optics, 2 runs (26 atoms, 75 k-points): 36 s (1 k-point for the optics, 63 empty bands) and 6.4 min (91 empty bands) on 4 vCPUs (AMD EPYC).", "Together these used 34 vCPU-minutes."]}}